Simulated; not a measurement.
{"formula": "Ce(H2PO2)3·H2O", "space_group": "P-1", "property": "magnetic ground state among collinear orders", "method": {"name": "r²SCAN+rVV10", "program": "dft", "known_error": "On compounds of Ce, Yb and the actinides in our tests, it told rightly whether a magnet has a net moment or is an antiferromagnet in 29 of 41, and gave moments to 30 of 43 that have no magnetic order."}, "notes": ["The moments are spins alone, and a site's is that within a sphere whose radius is about 0.4 of its atom's shortest bond.", "r²SCAN leaves the 4f electron of trivalent Ce at the Fermi level, which can make an insulator a metal. A partly filled 4f shell has several states in r²SCAN, and a calculation can end in one that is up to 0.1 eV per atom above the lowest.", "The moment on Ce is the spin alone, without the orbital moment, which opposes the spin and is usually larger."], "caution": "Some of these results are doubtful; see the notes after them.", "structure": {"cell": {"a": 7.096, "b": 7.941, "c": 8.68, "alpha": 109.99, "beta": 98, "gamma": 105.84}, "sites": [["Ce", "2i", 0.1517, 0.3132, 0.3726], ["H", "2i", 0.0561, 0.3553, 0.8787], ["H", "2i", 0.1922, 0.7907, 0.4685], ["H", "2i", 0.1751, 0.9958, 0.5483], ["H", "2i", 0.2288, 0.1707, 0.9155], ["H", "2i", 0.3545, 0.6539, 0.9216], ["H", "2i", 0.3744, 0.8867, 0.8319], ["H", "2i", 0.4549, 0.8614, 0.2539], ["H", "2i", 0.4486, 0.5653, 0.1246], ["P", "2i", 0.0337, 0.1866, 0.9068], ["P", "2i", 0.3543, 0.6927, 0.7748], ["P", "2i", 0.4675, 0.7018, 0.2866], ["O", "2i", -0.0103, 0.2173, 0.0782], ["O", "2i", 0.1176, 0.9788, 0.2451], ["O", "2i", 0.1377, 0.8698, 0.5523], ["O", "2i", 0.1513, 0.5706, 0.6466], ["O", "2i", 0.285, 0.63, 0.3482], ["O", "2i", 0.323, 0.2443, 0.603], ["O", "2i", 0.4646, 0.337, 0.2882]], "relaxed_in": "r²SCAN+rVV10", "starting_structure": "a measured one from the Crystallography Open Database"}, "values": {"magnetic_order": "ferromagnetic", "kind_of_order_is_decided_in_this_method": false, "net_moment_μB_per_formula_unit": 1.0, "magnetisation_T": 0.055, "site_moments_μB": {"Ce": 0.95}, "list_of_orders": [{"order": "spins opposed in none of the Ce–Ce pairs at 4.32 Å, none at 4.75 Å, none at 6.10 Å and all at 6.29 Å", "energy_meV_per_magnetic_atom": 0.0}, {"order": "parallel spins", "energy_meV_per_magnetic_atom": 0}, {"order": "spins opposed in none of the Ce–Ce pairs at 4.32 Å, none at 4.75 Å, all at 6.10 Å and all at 6.29 Å", "energy_meV_per_magnetic_atom": 0.0}, {"order": "spins opposed in none of the Ce–Ce pairs at 4.32 Å, all at 4.75 Å, none at 6.10 Å and all at 6.29 Å", "energy_meV_per_magnetic_atom": 0.0}, {"order": "spins opposed in all of the Ce–Ce pairs at 4.32 Å, all at 4.75 Å, none at 6.10 Å and none at 6.29 Å", "energy_meV_per_magnetic_atom": 0.1}]}, "ground_state": {"method": "r²SCAN+rVV10", "program": "dft", "energy_above_hull_meV_per_atom": 54}, "notes_on_the_results": {"notes": ["By their coarse meshes of k-points, the list's energies can be several meV off.", "The lowest orders that were compared lie within 1 meV per magnetic atom of each other, so in this method the crystal would order only below about 10 K, if at all, unless other pairs of spins couple more strongly.", "The magnetic order is undecided, since the lowest states are too close to rank with confidence. One of them has opposed spins and no net moment, and the values are for another.", "This is the lowest state found from 17 collinear starts. The list's distances and energies, per Ce, are from rougher runs with fewer k-points, on the structure relaxed from parallel spins. With the full k-points, and relaxed only where that promised a gain, the best other state lies within 0.1 meV per Ce of it. The list leaves out further states, from 0.0 up.", "Beside the open 4f shell of trivalent Ce, the gap in r²SCAN+rVV10 usually opens at the 4f levels, and one of this size was typically a third of HSE06's in our tests."]}}